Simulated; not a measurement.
{"formula": "Li2PuO4", "space_group": "Pnma", "property": "magnetic ground state among collinear orders", "method": {"name": "r²SCAN+U (U = 1 eV on Pu)", "program": "dft", "known_error": "Our tests don't give its error for the magnetic order of a compound of Np or Pu, and it can choose the wrong order, or give one to a crystal that really has none."}, "notes": ["The moments are spins alone, and a site's is that within a sphere whose radius is about 0.4 of its atom's shortest bond.", "A label such as O1 counts that element's sites, in the structure's order.", "The values with spin–orbit coupling rest on a further run, with no atom moved and the spins started along c. All the others leave it out. A small change in an actinide's spin doesn't show that the coupling matters little.", "The moments on plutonium are the spins alone, without the orbital moment, which opposes the spin and is usually as large or larger. The real moments on plutonium, and their order, may be quite different, or they may vanish."], "caution": "Some of these results are doubtful; see the notes after them.", "values": {"magnetic_order": "ferromagnetic", "kind_of_order_is_decided_in_this_method": false, "net_moment_μB_per_formula_unit": 2.0, "magnetisation_T": 0.29, "site_moments_μB": {"Pu": 1.9, "O1": -0.11, "O2": -0.12, "O3": -0.09}, "with_spin_orbit": {"sizes_of_spin_moments_μB": {"Pu": 1.73}, "net_spin_moment_μB_per_formula_unit": 1.89}, "without_it_on_the_same_k_points": {"sizes_of_spin_moments_μB": {"Pu": 1.9}, "net_spin_moment_μB_per_formula_unit": 2.0}, "list_of_orders": [{"order": "spins opposed in none of the Pu–Pu pairs at 3.96 Å, all at 5.73 Å and none at 6.03 Å", "energy_meV_per_magnetic_atom": -0.3}, {"order": "parallel spins", "energy_meV_per_magnetic_atom": 0}, {"order": "spins opposed in 1/4 of the Pu–Pu pairs at 3.96 Å, 1/4 at 5.73 Å and half at 6.03 Å", "energy_meV_per_magnetic_atom": 7.8}, {"order": "spins opposed in half of the Pu–Pu pairs at 3.96 Å, half at 5.73 Å and all at 6.03 Å", "energy_meV_per_magnetic_atom": 14.1}, {"order": "spins opposed in all of the Pu–Pu pairs at 3.96 Å, none at 5.73 Å and none at 6.03 Å", "energy_meV_per_magnetic_atom": 28}]}, "structure": {"cell": {"a": 10.319, "b": 6.031, "c": 5.118}, "sites": [["Li", "4a", 0, 0, 0], ["Li", "4c", 0.0781, 0.25, 0.4529], ["Pu", "4c", 0.2606, 0.25, 0.0059], ["O", "4c", 0.1039, 0.25, 0.8182], ["O", "4c", 0.4093, 0.25, 0.2118], ["O", "8d", 0.1614, 0.0125, 0.2577]], "relaxed_in": "r²SCAN+U (U = 1 eV on Pu)", "starting_structure": "a guess, made by putting other elements into another crystal's structure, and relaxing or resizing it with learned potentials"}, "ground_state": {"method": "r²SCAN+U", "program": "dft", "energy_above_hull_meV_per_atom": 14}, "notes_on_the_results": {"notes": ["By their coarse meshes of k-points, the list's energies can be several meV off.", "The magnetic order is undecided, since the lowest states are too close to rank with confidence. One of them has opposed spins and no net moment, and the values are for another.", "This is the lowest state found from 16 collinear starts. The list's distances and energies, per Pu, are from rougher runs with fewer k-points, on the structure relaxed from parallel spins. With the full k-points, and relaxed only where that promised a gain, the best other state lies within 0.1 meV per Pu of it. In the rougher runs, an opposed order at −0.3 meV per Pu has a gap in r²SCAN+U that is 0.06 eV wider than parallel spins'. The list leaves out further states, from +14.2 up.", "An order of the f orbitals shifts atoms by up to 0.06 Å, which is averaged out in the structure that is given. Before that averaging, Pu has 6 O (2 at 1.86 to 1.88 and 4 at 2.16 to 2.20 Å).", "The electrons with a U may settle in several states, and this is the lowest that a search found in this cell. The orbitals with a U have less symmetry than the starting structure, and the atoms were free to follow."]}}